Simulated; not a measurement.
{"formula": "YPt2Al2", "space_group": "I4/mmm", "property": "relaxed structure and formation energy", "method": {"name": "r²SCAN", "program": "our DFT code", "known_error": "On alloys and other crystals with few anions or none in our tests, it missed measured formation enthalpies by 0.05 eV per atom and volumes by 1.5% on average. Its competing phases and elements may have used one too. Put on one zero, their energies agreed within 0.13 meV per atom in nine of ten, but about one magnetic run in fifty ended in another state."}, "notes": ["A learned potential took the relaxation's first steps, and DFT finished it. No distortion of lower symmetry was looked for, except any that an order of spins or orbitals brings, so the crystal may be unstable against one.", "The values with spin–orbit coupling rest on a further run, with no atom moved. All the others leave it out. In our tests on six compounds, our DFT code and VASP differed by 0.01 eV per atom on average in the coupling's effect on the formation energy.", "The hull is built from a list of measured and predicted phases of these elements, in the same method. Most of those were relaxed by a learned potential and then loosely by DFT, which in a few left the potential's cell as it was.", "In our tests the cohesive energies of 22 transition metals missed by 0.4 eV per atom on average, and a compound carries its elements' errors in proportion.", "The states at the Fermi level are averaged over about 0.1 eV.", "The formation energy is relative to hcp Y (ferromagnetic in r²SCAN, unlike the real metal; the moments lower that metal by about 40 meV per Y atom), fcc Pt and fcc Al.", "Our list of phases has no other structure of this formula, so none was compared."], "values": {"formation_energy_eV_per_atom": -1.213, "energy_above_hull_meV_per_atom": 4, "cohesive_energy_eV_per_atom": 5.75, "band_gap_eV": 0.0, "states_at_fermi_level_per_eV_per_atom": 0.5, "unenhanced_sommerfeld_coefficient_mJ_per_K2_per_mol_of_atoms": 1.18, "density_g_per_cm3": 9.6, "volume_Å3_per_atom": 18.45, "magnetic_order": "none", "formation_energy_with_spin_orbit_eV_per_atom": -1.199, "band_gap_with_spin_orbit_eV": 0.0, "states_at_fermi_level_with_spin_orbit_per_eV_per_atom": 0.51, "dimensions_of_bonding": 3, "is_polar": false, "nearest_neighbours_Å": {"Pt–Al": 2.51, "Y–Pt": 3.15}, "neighbours": {"Y": "8 Pt at 3.15 Å and 8 Al at 3.50 Å", "Pt": "4 Al at 2.51 Å, 1 Pt at 2.71 Å and 4 Y at 3.15 Å", "Al": "4 Pt at 2.51 Å, 4 Al at 2.84 Å and 4 Y at 3.50 Å"}, "lowest_mixture_of_other_formulas": [{"formula": "Y3Pt5Al6", "space_group": "Immm", "share_of_atoms": 0.7, "formation_energy_eV_per_atom": -1.199, "structure_is_from": "our own calculations"}, {"formula": "YPt3Al2", "space_group": "P6_3/mmc", "share_of_atoms": 0.3, "formation_energy_eV_per_atom": -1.257, "structure_is_from": "OQMD"}], "energy_above_that_mixture_meV_per_atom": 4}, "structure": {"cell": {"a": 4.014, "c": 11.451}, "sites": [["Y", "2a", 0, 0, 0], ["Pt", "4e", 0, 0, 0.3817], ["Al", "4d", 0, 0.5, 0.25]], "relaxed_in": "r²SCAN", "before_relaxation": {"source": "a calculated one from the Open Quantum Materials Database", "space_group": "I4/mmm", "cell": {"a": 4.034, "c": 11.533}, "sites": [["Y", "2a", 0, 0, 0], ["Pt", "4e", 0, 0, 0.3819], ["Al", "4d", 0, 0.5, 0.25]]}}, "notes_on_the_results": {"notes": ["The relaxed crystal is itself among the listed phases, one from OQMD.", "No lower state came from starting with parallel or opposed spins."]}, "run_times": {"relaxation_and_ground_state": ["The learned potential PET-MAD, first guess at the structure, which DFT may not use (5 atoms): 9 s on 4 vCPUs (AMD EPYC).", "Our DFT code, r²SCAN single point, 10 runs: from 6 s (5 atoms, 576 k-points, light settings) to 17 s (10 atoms, 200 k-points, spin-polarised, light settings) on 4 vCPUs (AMD EPYC), summing to 95 s.", "Our DFT code, r²SCAN single point (10 atoms, 288 k-points, spin-polarised, light settings): 15 s on 16 vCPUs (AMD EPYC).", "Our DFT code, r²SCAN relaxation, 2 runs (5 atoms, 5 steps): 10 s (400 k-points) and 15 s (864 k-points) on 4 vCPUs (AMD EPYC).", "Our DFT code, r²SCAN single point with band energies (5 atoms, 512 k-points, bands at 187 k-points): 10 s on 4 vCPUs (AMD EPYC).", "Our DFT code, r²SCAN single point with density of states (5 atoms, 243 k-points, 1,944-point k-mesh for the density of states): 7 s on 4 vCPUs (AMD EPYC).", "Our DFT code, r²SCAN+SOC single point with density of states (5 atoms, 243 k-points, 1,944-point k-mesh for the density of states): 12 s on 16 vCPUs (AMD EPYC).", "Together these used 17 vCPU-minutes."]}}